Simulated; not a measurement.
{"series": "surface segregation, as the face changes (dopant: Te; crystal: Ge; cover: H)", "what_changes": "the face", "about": "These values are gathered from the members' own records, and the series may have further members that aren't given here. A pair of members is compared in the methods that have both. The methods disagree on it if two put it in opposite orders, each by more than any stated margin, and it's otherwise too close to tell if one is within that margin. Signs are counted likewise. A percentage is null where the mean size is within the margin. Agreement between methods doesn't show that they're right.", "quantities": [{"quantity": "the segregation energy from a deep layer to the lowest site in the outermost layer of the atoms that it replaces, with any cover left in place, in eV", "methods_and_checks": ["Plane-wave PAW DFT on slabs in the DFT code, with no zero-point terms. The structures were relaxed with r²SCAN+rVV10, and any other method is a single point on those. This sort of step missed our check against measurements. Against 6 measured segregation enthalpies on Si(001) and Ge(001), r²SCAN+rVV10 was off by 0.29 eV on average (53% of their mean size), and too low in 4. On the same structures the error was 0.30 eV (53%) in HSE06-D3(BJ), 0.26 eV (47%) in rev-vdW-DF2, 0.28 eV (51%) in RPBE. Of 9 differences over 0.3 eV between those cases, r²SCAN+rVV10 had the right sign in 8, and was off by 0.39 eV (72%) on average. The references are all one laboratory's, from growth that may not have reached equilibrium, and no compound was checked. RPBE has no dispersion term, so can put a state that dispersion binds, as it does a large adsorbed molecule, far too high. The methods' agreement is therefore also counted without it. "], "members": [{"member": "(001)-2×1, in a cell of four dimers", "note": "Other bonds changed too, so its value isn't this step's."}, {"member": "(110)", "note": "Its own record lists a doubt.", "r²SCAN+rVV10": -1.3, "HSE06-D3(BJ)": -1.36, "rev-vdW-DF2": -1.14, "RPBE": -1.24}, {"member": "(111)", "note": "Its own record lists a doubt.", "r²SCAN+rVV10": 0.64, "HSE06-D3(BJ)": 0.51, "rev-vdW-DF2": 0.85, "RPBE": 0.97}], "agreement": {"margin": 0.03, "all methods but RPBE": {"on_each_member's_sign": {"agree": 2, "disagree": 0}, "on_each_pair's_order": {"agree": 1, "disagree": 0}}, "all methods": {"on_each_member's_sign": {"agree": 2, "disagree": 0}, "on_each_pair's_order": {"agree": 1, "disagree": 0}}, "HSE06-D3(BJ) against r²SCAN+rVV10": {"on_each_member's_sign": {"agree": 2, "disagree": 0}, "on_each_pair's_order": {"agree": 1, "disagree": 0}, "mean_difference": -0.095, "mean_absolute_difference_as_percent_of_the_mean_size": 9.8, "mean_absolute_difference_in_changes_between_members_as_percent_of_their_mean_size": 3.6}, "rev-vdW-DF2 against r²SCAN+rVV10": {"on_each_member's_sign": {"agree": 2, "disagree": 0}, "on_each_pair's_order": {"agree": 1, "disagree": 0}, "mean_difference": 0.185, "mean_absolute_difference_as_percent_of_the_mean_size": 19.1, "mean_absolute_difference_in_changes_between_members_as_percent_of_their_mean_size": 2.6}, "RPBE against r²SCAN+rVV10": {"on_each_member's_sign": {"agree": 2, "disagree": 0}, "on_each_pair's_order": {"agree": 1, "disagree": 0}, "mean_difference": 0.195, "mean_absolute_difference_as_percent_of_the_mean_size": 20.1, "mean_absolute_difference_in_changes_between_members_as_percent_of_their_mean_size": 13.9}}}, {"quantity": "the segregation energy from a deep layer to the lowest site in the second outermost layer of the atoms that it replaces, with any cover left in place, in eV", "methods_and_checks": ["Plane-wave PAW DFT on slabs in the DFT code, with no zero-point terms. The structures were relaxed with r²SCAN+rVV10, and any other method is a single point on those. This sort of step missed our check against measurements. Against 6 measured segregation enthalpies on Si(001) and Ge(001), r²SCAN+rVV10 was off by 0.29 eV on average (53% of their mean size), and too low in 4. On the same structures the error was 0.30 eV (53%) in HSE06-D3(BJ), 0.26 eV (47%) in rev-vdW-DF2, 0.28 eV (51%) in RPBE. Of 9 differences over 0.3 eV between those cases, r²SCAN+rVV10 had the right sign in 8, and was off by 0.39 eV (72%) on average. The references are all one laboratory's, from growth that may not have reached equilibrium, and no compound was checked. RPBE has no dispersion term, so can put a state that dispersion binds, as it does a large adsorbed molecule, far too high. The methods' agreement is therefore also counted without it. "], "members": [{"member": "(001)-2×1, in a cell of four dimers", "note": "Its own record lists a doubt. The program warned of one of its states in HSE06-D3(BJ).", "r²SCAN+rVV10": -0.57, "HSE06-D3(BJ)": -0.61, "rev-vdW-DF2": -0.4, "RPBE": -0.44}, {"member": "(110)", "note": "Its own record lists a doubt.", "r²SCAN+rVV10": -0.98, "HSE06-D3(BJ)": -1.06, "rev-vdW-DF2": -0.93, "RPBE": -1.05}, {"member": "(111)", "note": "Its own record lists a doubt.", "r²SCAN+rVV10": -0.96, "HSE06-D3(BJ)": -0.99, "rev-vdW-DF2": -0.96, "RPBE": -1.16}], "agreement": {"margin": 0.03, "all methods but RPBE": {"on_each_member's_sign": {"agree": 3, "disagree": 0}, "on_each_pair's_order": {"agree": 2, "disagree": 0, "too_close_to_tell": 1}}, "all methods": {"on_each_member's_sign": {"agree": 3, "disagree": 0}, "on_each_pair's_order": {"agree": 2, "disagree": 1}}, "HSE06-D3(BJ) against r²SCAN+rVV10": {"on_each_member's_sign": {"agree": 3, "disagree": 0}, "on_each_pair's_order": {"agree": 2, "disagree": 0, "too_close_to_tell": 1}, "mean_difference": -0.05, "mean_absolute_difference_as_percent_of_the_mean_size": 6.0, "mean_absolute_difference_in_changes_between_members_as_percent_of_their_mean_size": 12.2}, "rev-vdW-DF2 against r²SCAN+rVV10": {"on_each_member's_sign": {"agree": 3, "disagree": 0}, "on_each_pair's_order": {"agree": 2, "disagree": 0, "too_close_to_tell": 1}, "mean_difference": 0.0733, "mean_absolute_difference_as_percent_of_the_mean_size": 8.8, "mean_absolute_difference_in_changes_between_members_as_percent_of_their_mean_size": 41.5}, "RPBE against r²SCAN+rVV10": {"on_each_member's_sign": {"agree": 3, "disagree": 0}, "on_each_pair's_order": {"agree": 2, "disagree": 0, "too_close_to_tell": 1}, "mean_difference": -0.0467, "mean_absolute_difference_as_percent_of_the_mean_size": 15.9, "mean_absolute_difference_in_changes_between_members_as_percent_of_their_mean_size": 80.5}}}, {"quantity": "the segregation energy from a deep layer to a bare top site, whose covering atom goes to the gas as half a molecule, in eV", "methods_and_checks": ["Plane-wave PAW DFT on slabs in the DFT code, with no zero-point terms. The structures were relaxed with r²SCAN+rVV10, and any other method is a single point on those. This sort of step missed our check against measurements. Against 6 measured segregation enthalpies on Si(001) and Ge(001), r²SCAN+rVV10 was off by 0.29 eV on average (53% of their mean size), and too low in 4. On the same structures the error was 0.30 eV (53%) in HSE06-D3(BJ), 0.26 eV (47%) in rev-vdW-DF2, 0.28 eV (51%) in RPBE. Of 9 differences over 0.3 eV between those cases, r²SCAN+rVV10 had the right sign in 8, and was off by 0.39 eV (72%) on average. The references are all one laboratory's, from growth that may not have reached equilibrium, and no compound was checked. RPBE has no dispersion term, so can put a state that dispersion binds, as it does a large adsorbed molecule, far too high. The methods' agreement is therefore also counted without it. "], "members": [{"member": "(001)-2×1, in a cell of four dimers", "note": "Its own record lists a doubt. The program warned of one of its states in HSE06-D3(BJ).", "r²SCAN+rVV10": -1.81, "HSE06-D3(BJ)": -1.79, "rev-vdW-DF2": -1.65, "RPBE": -1.76}, {"member": "(110)", "note": "Its own record lists a doubt.", "r²SCAN+rVV10": -1.75, "HSE06-D3(BJ)": -1.77, "rev-vdW-DF2": -1.53, "RPBE": -1.73}, {"member": "(111)", "note": "Its own record lists a doubt.", "r²SCAN+rVV10": -1.7, "HSE06-D3(BJ)": -1.66, "rev-vdW-DF2": -1.61, "RPBE": -1.75}], "agreement": {"margin": 0.03, "all methods but RPBE": {"on_each_member's_sign": {"agree": 3, "disagree": 0}, "on_each_pair's_order": {"agree": 1, "disagree": 1, "too_close_to_tell": 1}}, "all methods": {"on_each_member's_sign": {"agree": 3, "disagree": 0}, "on_each_pair's_order": {"agree": 0, "disagree": 1, "too_close_to_tell": 2}}, "HSE06-D3(BJ) against r²SCAN+rVV10": {"on_each_member's_sign": {"agree": 3, "disagree": 0}, "on_each_pair's_order": {"agree": 2, "disagree": 0, "too_close_to_tell": 1}, "mean_difference": 0.0133, "mean_absolute_difference_as_percent_of_the_mean_size": 1.5, "mean_absolute_difference_in_changes_between_members_as_percent_of_their_mean_size": 54.5}, "rev-vdW-DF2 against r²SCAN+rVV10": {"on_each_member's_sign": {"agree": 3, "disagree": 0}, "on_each_pair's_order": {"agree": 2, "disagree": 1}, "mean_difference": 0.157, "mean_absolute_difference_as_percent_of_the_mean_size": 8.9, "mean_absolute_difference_in_changes_between_members_as_percent_of_their_mean_size": 118.2}, "RPBE against r²SCAN+rVV10": {"on_each_member's_sign": {"agree": 3, "disagree": 0}, "on_each_pair's_order": {"agree": 0, "disagree": 0, "too_close_to_tell": 3}, "mean_difference": 0.00667, "mean_absolute_difference_as_percent_of_the_mean_size": 2.3, "mean_absolute_difference_in_changes_between_members_as_percent_of_their_mean_size": 90.9}}}]}